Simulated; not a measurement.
{"formula": "HfTi5C5", "space_group": "C2/m", "property": "surface energy and work function", "of": {"face": "(0 0 1)", "termination": "half a plane of Ti, with TiC at 0.96 Å beneath it as cut"}, "method": {"name": "r²SCAN on a slab", "program": "dft", "known_error": "In our r²SCAN tests, work functions were 0.2 eV too low on average and up to 0.7 (37 faces of 16 crystals), and five elements' mean surface energies within 21% of measurement; compounds' are untested."}, "notes": ["The surface stress is rough: in our test on one face of a metal, it went from 0.8 to 1.9 N/m with the mesh and the thickness.", "The cut leaves half of one plane on each side, and a face that ends in a whole plane can have very different values.", "The cut breaks 41.7 Ti–Ti (3.00 to 3.23 Å), 18.5 Ti–C (2.10 to 2.19 Å) and 4.6 Hf–Ti (3.11 Å) bonds per nm², for the two new faces together.", "The slab is bare and stoichiometric. A learned potential (PET-OMat) chose its cut and starting positions, from which r²SCAN relaxed it. A reconstruction may have been missed, and no other thickness was tried.", "The values leave out spin–orbit coupling."], "values": {"surface_energy_J_per_m2": 2.59, "work_function_eV": 3.13, "tensile_surface_stress_averaged_over_directions_N_per_m": 0.5, "outer_atoms_move_out_from_slab_middle_A": {"Ti": -0.22}}, "structure": {"cell": {"a": 9.813, "b": 4.397, "c": 6.217, "beta": 108.45}, "sites": [["Hf", "2a", 0, 0, 0], ["Ti", "2c", 0, 0, 0.5], ["Ti", "4i", 0.3226, 0, 0.6693], ["Ti", "4i", 0.3287, 0, 0.1532], ["C", "2b", 0, 0.5, 0], ["C", "4i", 0.1696, 0, 0.8277], ["C", "4i", 0.1704, 0, 0.3435]], "relaxed_in": "r²SCAN", "starting_structure": "a calculated one from the Alexandria database", "slab": {"atoms": 44, "thickness_A": 11.8, "surface_cell": {"a": 4.4, "b": 9.81, "gamma": 90.0}}}, "ground_state": {"method": "r²SCAN", "program": "dft", "energy_above_hull_meV_per_atom": 75, "magnetic_order": "none"}, "notes_on_the_results": {"notes": ["Another cut of this face gives 2.6 J/m², as the mean of its two sides."]}, "run_times": {"this_property": ["The learned potential PET-OMat, first guess at the structure, which DFT may not use (11 atoms): 14 s on 4 vCPUs (AMD EPYC).", "The learned potential PET-OMat, screening and relaxations of candidate slabs, 3 runs (at most 112 atoms): from 46 s (1 face) to 3.0 min (15 faces) on 16 vCPUs, summing to 5.0 min.", "r²SCAN relaxation in a fixed cell, 4 runs (cell with vacuum): from 55 s (55 atoms, 24 k-points, 5 steps) to 1.7 min (44 atoms, 36 k-points, 6 steps) on 16 vCPUs (Intel Xeon), summing to 5.1 min.", "r²SCAN single point, 8 runs: from 30 s (11 atoms, 1,620 k-points) to 2.3 min (33 atoms, 104 k-points, cell with vacuum) on 16 vCPUs (Intel Xeon), summing to 9.2 min.", "Together these used 5.2 vCPU-hours.", "These runs were for 4 cuts of its faces together."]}}